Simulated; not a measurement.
{"formula": "TiGeF6", "space_group": "Fm-3m", "property": "lattice thermal conductivity", "of": {"temperature_K": 300}, "method": {"name": "harmonic phonons by finite displacements in r²SCAN+U", "program": "Our DFT code for the forces and phonopy 4.13 for the interpolation, with our own scripts for the force constants and sums", "known_error": "In our tests of r²SCAN, 11 of 136 crystals with a measured structure had an imaginary mode, and in 7 crystals whose lowest mode was at 20i to 73i cm⁻¹, VASP's lay within 9 cm⁻¹ of it."}, "notes": ["The remaining notes are on the crystal's structure and ground state.", "In our tests on five chlorides and bromides, the gap in r²SCAN with a U was up to 1.5 eV too narrow. We have tested no fluoride, whose gap may be several eV too narrow."], "structure": {"cell": {"a": 8.2}, "sites": [["Ti", "4a", 0, 0, 0], ["Ge", "4b", 0.5, 0.5, 0.5], ["F", "24e", 0.229, 0, 0]], "relaxed_in": "r²SCAN+U (U = 1.4 eV on Ti)", "starting_structure": "a calculated one from the Alexandria database"}, "values": {"conductivity_W_per_m_K": null}, "ground_state": {"method": "r²SCAN+U", "program": "our DFT code", "energy_above_hull_meV_per_atom": 61, "magnetic_order": "none"}, "notes_on_the_results": {"notes": ["No conductivity was calculated, since the Boltzmann equation needs every phonon to be real.", "There are imaginary modes at 8 of the 8 wavevectors that were calculated. The lowest calculated mode is 151i cm⁻¹ at X. It has 70% of its kinetic energy on F and 26% on Ge, and moves the atoms mostly along the wavevector. F moves furthest. So the crystal would distort at 0 K, unless zero-point motion prevents it. Heat can make such a structure stable, which harmonic phonons can't show."]}, "run_times": {"this_property": ["Our DFT code, r²SCAN+U single point, 5 runs (8 atoms, 256 k-points): 8 to 35 s each on 4 vCPUs (AMD EPYC), summing to 2.3 min.", "Our DFT code, r²SCAN+U single point, 27 runs: from 15 s (16 atoms, 128 k-points) to 47 s (32 atoms, 64 k-points) on 16 vCPUs, summing to 13 min.", "Our DFT code, r²SCAN+U DFPT permittivity and Born charges with their ground state (8 atoms, 4×4×4 k-mesh, further k-points of its own for the field's response): 32 s on 4 vCPUs (AMD EPYC).", "phonopy, phonon spectrum and thermal properties from given force constants (8 atoms): 3 s on 4 vCPUs (AMD EPYC).", "phonopy, phonon density of states from given force constants (8 atoms): 3 s on 4 vCPUs (AMD EPYC).", "Together these used 3.7 vCPU-hours."]}}